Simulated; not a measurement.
{"formula": "CrRh2Zn", "space_group": "Fm-3m", "property": "optical response and colour of a metal", "method": {"name": "r²SCAN", "program": "dft", "known_error": "In our tests on 21 metals, its reflectance near 633 nm missed the measured one by 4 percentage points in the median, but by 19 to 28 in copper, TiN and AuAl₂, and in an earlier test by 38 in VN."}, "notes": ["The spectrum is that of independent particles, without local fields or spin–orbit coupling. The free electrons' damping isn't calculated, but taken as 0.1 eV. The transitions between bands are smeared by 0.1 eV, and their lifetimes, which would smooth peaks and dips, are left out.", "A reflectance is a flat surface's at normal incidence, and the colour is that of its mirror reflection in daylight. They and ε are means over polarisations. The film is free-standing and has that mean ε, and the sunlight is AM1.5G. The sphere is far smaller than the wavelength, and a value for a range is a mean over photon energy. The dip is the lowest clear local minimum from 390 to 750 nm, and its place is only rough.", "These are the figures of the magnetic order that is given, and can change much with that order. The plasma energy and colour can be far off if the moments are false. Its magnetic order, with its orbitals, has less symmetry than the structure, and so adds to any difference between polarisations. Domains, or warmth, would average that part out.", "The lowest plasmon is taken as the first energy at which ε₁ rises through zero with an ε₂ under 2, or under 5 if that zero is sharp.", "The remaining notes are on the crystal's structure and ground state.", "r²SCAN can give a metal moments that are too large, or that the real one lacks, and can choose the wrong order."], "values": {"unscreened_plasma_energy_of_free_electrons_eV": 2.54, "polarisation_of_plasmon_and_onset": "in the direction in which the crystal conducts best", "lowest_plasmon_eV": null, "interband_onset_eV": null, "reflectance_percent": {"450 nm": 58, "550 nm": 64, "633 nm": 63, "650 nm": 63}, "permittivity_at_633_nm": {"ε1": -1.9, "ε2": 33}, "dip_in_reflectance": {"wavelength_nm": 390, "reflectance_percent": 54}, "interband_ε2": {"0.5 eV": 45, "0.75 eV": 56, "1 eV": 54, "1.25 eV": 50, "1.5 eV": 39, "2 eV": 32, "3 eV": 18, "5 eV": 7.1}, "plasmonic_quality_−ε1/ε2_at_633_nm": 0.06, "colour_CIELAB": {"L*": 83, "a*": -1, "b*": 4, "C*": 4}, "sunlight_absorbed_by_an_opaque_piece_percent": 38, "daylight_through_a_10_nm_film_percent": 14, "width_of_hyperbolic_range_eV": null, "absorption_of_a_small_sphere_in_water_um2_per_um3": {"400 to 700 nm": 11, "700 to 1350 nm": 3.1}, "mean_interband_ε2_from_800_to_2500_nm": 50}, "structure": {"cell": {"a": 5.983}, "sites": [["Cr", "4a", 0, 0, 0], ["Rh", "8c", 0.25, 0.25, 0.25], ["Zn", "4b", 0.5, 0.5, 0.5]], "relaxed_in": "r²SCAN", "starting_structure": "a calculated one from the Alexandria database"}, "ground_state": {"method": "r²SCAN", "program": "dft", "energy_above_hull_meV_per_atom": 0, "magnetic_order": "antiferromagnetic"}, "notes_on_the_results": {"notes": ["The free electrons' plasma energy is 2.54 eV (2.9 at 7° from b, 2.9 nearly perpendicular to the bc plane and 1.6 along c). The plasmon is given for light polarised in the direction in which the crystal conducts best. That polarisation's ε₁ first rises through zero at 0.49 eV, but with an ε₂ of 45 that is too damped to count as a plasmon. That polarisation has no plasmon up to 24 eV.", "Up to 8 eV, the mean ε₂ of the transitions between bands has a local peak of 64 at 0.9 eV. For light polarised in the direction in which the crystal conducts best, the ε₂ of the transitions between bands is already over 1 at 0.3 eV, the lowest energy that is looked at, so no onset is given.", "At 633 nm, by axis, ε is −6.7 + 31i along c, 0.57 + 34i along a and 0.57 + 34i along b. Depending on the polarisation, the reflectance runs from 62 to 65%, a contrast of 3 points.", "The absorption of a small sphere of it in water has no strong, clear peak between 0.5 and 5 eV, but rises to 71 μm² per μm³ by 5 eV. The sphere's plasmon needs ε₁ near −3.5 and a small ε₂.", "From 1.71 eV to 2.07 eV, ε₁ is negative for one polarisation and positive for another, and that is the widest of several such stretches. But to count as hyperbolic it has to be larger in size than ε₂ in both, and no such range is 0.05 eV wide. Within that stretch it comes nearest at 1.80 eV, where ε is −4.0 + 39i along c and 4.2 + 39i along b.", "The order of its spins splits polarisations that the structure makes alike, so its contrast between polarisations and any hyperbolic range may owe something to that order, and aren't given as values."]}, "run_times": {"this_property": ["r²SCAN single point with independent-particle optics (16 atoms, 1,024 k-points, 248 bands, k·p interpolation between the k-points, spin-polarised): 4.7 min on 16 vCPUs (AMD EPYC)."]}}